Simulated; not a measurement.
{"formula": "Pd2PtB", "space_group": "Pmmn", "property": "plasma frequency and Fermi velocity", "method": {"name": "r²SCAN", "program": "The DFT code and BoltzTraP2 26.3.1", "known_error": "In our tests on 28 metals, its plasma frequencies missed the measured ones by 13% in the median and were mostly too high, most of all in the magnets Fe and FeSn, at 1.7 and 2.6 times the measured."}, "notes": ["BoltzTraP2 interpolated the bands from 825 irreducible k-points. The sums over the Fermi surface are at 300 K, without spin–orbit coupling. The plasma frequency is Drude's, unscreened. All electrons are taken to have one mean free path λ, which isn't calculated. Correlations that make electrons heavier are left out."], "values": {"plasma_frequency_eV": 5.67, "rms_fermi_velocity_1e5_m_per_s": 6.69, "resistivity_times_mean_free_path_1e-16_ohm_m2": 11.0, "lowest_plasma_frequency_eV": 4.9, "highest_plasma_frequency_eV": 6.32, "resistivity_times_mean_free_path_along_best_axis_1e-16_ohm_m2": 9.57, "resistivity_times_mean_free_path_along_worst_axis_1e-16_ohm_m2": 14.9}, "structure": {"origin_choice": 2, "cell": {"a": 2.822, "b": 7.751, "c": 4.853}, "sites": [["Pd", "4e", 0.25, 0.0714, 0.2418], ["Pt", "2a", 0.25, 0.25, 0.7498], ["B", "2b", 0.25, 0.75, 0.5729]], "relaxed_in": "r²SCAN", "starting_structure": "a calculated one from the Alexandria database"}, "ground_state": {"method": "r²SCAN", "program": "dft", "energy_above_hull_meV_per_atom": 22, "magnetic_order": "none"}, "notes_on_the_results": {"notes": ["The plasma frequency is 6.32 eV along c, 5.70 along a and 4.90 along b, with a root mean square of 5.67. On their own k-mesh, these sums have 0.36 states per eV and atom at the Fermi level.", "The resistivity times λ is 9.57 × 10⁻¹⁶ Ω m² along c, 9.79 along a and 14.9 along b, with a harmonic mean of 11.0."]}, "run_times": {"this_property": ["r²SCAN single point with band energies (8 atoms, 432 k-points, bands at 132 k-points): 10 s on 4 vCPUs (AMD EPYC).", "r²SCAN single point with band energies, 4 runs (8 atoms, 432 k-points): from 8 s to 11 s (both of those: bands at 320 k-points) on 16 vCPUs (AMD EPYC), summing to 39 s.", "BoltzTraP2, band interpolation and Boltzmann transport, 3 runs (8 atoms, 8 bands): from 14 s (132 irreducible k-points) to 14 s (825 irreducible k-points) on 4 vCPUs (AMD EPYC), summing to 42 s.", "Together these used 14 vCPU-minutes."]}}